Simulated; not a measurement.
{"series": "an adatom's exchange into the top layer, as the top layers change (dopant: In; crystal: Si; face: (001)-2×1; cover: none)", "what_changes": "the top layers", "about": "These values are gathered from the members' own records, and the series may have further members that aren't given here. A pair of members is compared in the methods that have both. The methods disagree on it if two put it in opposite orders, each by more than any stated margin, and it's otherwise too close to tell if one is within that margin. Signs are counted likewise. A percentage is null where the mean size is within the margin. Agreement between methods doesn't show that they're right.", "quantities": [{"quantity": "the barrier from the lowest earlier minimum on the surface to the saddle, in eV", "methods_and_checks": ["Plane-wave PAW DFT on slabs in the DFT code, with no zero-point terms. A learned potential proposed the structures, r²SCAN+rVV10 converged them, and any other method is a single point on those. This sort of step hasn't been checked against measurements. Where 17 of our saddles' energies from the gas were set against experiments, mostly for small molecules on silicon and metals, r²SCAN+rVV10 was off by 0.38 eV on average (70% of their mean size), and too low in 16. On the same structures the error was 0.30 eV (55%) in rev-vdW-DF2, 0.28 eV (51%) in RPBE. RPBE has no dispersion term, so can put a state that dispersion binds, as it does a large adsorbed molecule, far too high. The methods' agreement is therefore also counted without it."], "members": [{"member": "the crystal's own", "note": "No path was found."}, {"member": "with its top layer of As", "note": "Its own record lists a doubt. ", "r²SCAN+rVV10": 1.49, "HSE06-D3(BJ)": 1.53, "rev-vdW-DF2": 1.4, "RPBE": 1.46}, {"member": "with its top layer of Ge", "note": "Its own record lists a doubt. ", "r²SCAN+rVV10": 1.58, "HSE06-D3(BJ)": 1.74, "rev-vdW-DF2": 1.39, "RPBE": 1.4}, {"member": "with its top layer of Sb", "note": "Its own record lists a doubt. The program warned of one of its states in HSE06-D3(BJ), rev-vdW-DF2 and RPBE.", "r²SCAN+rVV10": 1.14, "HSE06-D3(BJ)": 1.3, "rev-vdW-DF2": 1.29, "RPBE": 1.32}], "agreement": {"margin": 0.03, "all methods but RPBE": {"on_each_member's_sign": {"agree": 3, "disagree": 0}, "on_each_pair's_order": {"agree": 2, "disagree": 0, "too_close_to_tell": 1}}, "all methods": {"on_each_member's_sign": {"agree": 3, "disagree": 0}, "on_each_pair's_order": {"agree": 2, "disagree": 1}}, "HSE06-D3(BJ) against r²SCAN+rVV10": {"on_each_member's_sign": {"agree": 3, "disagree": 0}, "on_each_pair's_order": {"agree": 3, "disagree": 0}, "mean_difference": 0.12, "mean_absolute_difference_as_percent_of_the_mean_size": 8.6, "mean_absolute_difference_in_changes_between_members_as_percent_of_their_mean_size": 27.3}, "rev-vdW-DF2 against r²SCAN+rVV10": {"on_each_member's_sign": {"agree": 3, "disagree": 0}, "on_each_pair's_order": {"agree": 2, "disagree": 0, "too_close_to_tell": 1}, "mean_difference": -0.0433, "mean_absolute_difference_as_percent_of_the_mean_size": 10.2, "mean_absolute_difference_in_changes_between_members_as_percent_of_their_mean_size": 77.3}, "RPBE against r²SCAN+rVV10": {"on_each_member's_sign": {"agree": 3, "disagree": 0}, "on_each_pair's_order": {"agree": 2, "disagree": 1}, "mean_difference": -0.01, "mean_absolute_difference_as_percent_of_the_mean_size": 9.3, "mean_absolute_difference_in_changes_between_members_as_percent_of_their_mean_size": 81.8}}}, {"quantity": "the largest rise on the whole way from the reactants to the products, any desorption included, in eV", "methods_and_checks": ["Plane-wave PAW DFT on slabs in the DFT code, with no zero-point terms. A learned potential proposed the structures, r²SCAN+rVV10 converged them, and any other method is a single point on those. This sort of step hasn't been checked against measurements. Where 17 of our saddles' energies from the gas were set against experiments, mostly for small molecules on silicon and metals, r²SCAN+rVV10 was off by 0.38 eV on average (70% of their mean size), and too low in 16. On the same structures the error was 0.30 eV (55%) in rev-vdW-DF2, 0.28 eV (51%) in RPBE. RPBE has no dispersion term, so can put a state that dispersion binds, as it does a large adsorbed molecule, far too high. The methods' agreement is therefore also counted without it."], "members": [{"member": "the crystal's own", "note": "No path was found."}, {"member": "with its top layer of As", "note": "Its own record lists a doubt. ", "r²SCAN+rVV10": 1.49, "HSE06-D3(BJ)": 1.53, "rev-vdW-DF2": 1.4, "RPBE": 1.46}, {"member": "with its top layer of Ge", "note": "Its own record lists a doubt. ", "r²SCAN+rVV10": 1.58, "HSE06-D3(BJ)": 1.74, "rev-vdW-DF2": 1.39, "RPBE": 1.4}, {"member": "with its top layer of Sb", "note": "Its own record lists a doubt. The program warned of one of its states in HSE06-D3(BJ), rev-vdW-DF2 and RPBE.", "r²SCAN+rVV10": 1.14, "HSE06-D3(BJ)": 1.3, "rev-vdW-DF2": 1.29, "RPBE": 1.32}], "agreement": {"margin": 0.03, "all methods but RPBE": {"on_each_member's_sign": {"agree": 3, "disagree": 0}, "on_each_pair's_order": {"agree": 2, "disagree": 0, "too_close_to_tell": 1}}, "all methods": {"on_each_member's_sign": {"agree": 3, "disagree": 0}, "on_each_pair's_order": {"agree": 2, "disagree": 1}}, "HSE06-D3(BJ) against r²SCAN+rVV10": {"on_each_member's_sign": {"agree": 3, "disagree": 0}, "on_each_pair's_order": {"agree": 3, "disagree": 0}, "mean_difference": 0.12, "mean_absolute_difference_as_percent_of_the_mean_size": 8.6, "mean_absolute_difference_in_changes_between_members_as_percent_of_their_mean_size": 27.3}, "rev-vdW-DF2 against r²SCAN+rVV10": {"on_each_member's_sign": {"agree": 3, "disagree": 0}, "on_each_pair's_order": {"agree": 2, "disagree": 0, "too_close_to_tell": 1}, "mean_difference": -0.0433, "mean_absolute_difference_as_percent_of_the_mean_size": 10.2, "mean_absolute_difference_in_changes_between_members_as_percent_of_their_mean_size": 77.3}, "RPBE against r²SCAN+rVV10": {"on_each_member's_sign": {"agree": 3, "disagree": 0}, "on_each_pair's_order": {"agree": 2, "disagree": 1}, "mean_difference": -0.01, "mean_absolute_difference_as_percent_of_the_mean_size": 9.3, "mean_absolute_difference_in_changes_between_members_as_percent_of_their_mean_size": 81.8}}}, {"quantity": "the reaction energy, in eV", "methods_and_checks": ["Plane-wave PAW DFT on slabs in the DFT code, with no zero-point terms. A learned potential proposed the structures, r²SCAN+rVV10 converged them, and any other method is a single point on those. This sort of step hasn't been checked against measurements. Where 17 of our saddles' energies from the gas were set against experiments, mostly for small molecules on silicon and metals, r²SCAN+rVV10 was off by 0.38 eV on average (70% of their mean size), and too low in 16. On the same structures the error was 0.30 eV (55%) in rev-vdW-DF2, 0.28 eV (51%) in RPBE. RPBE has no dispersion term, so can put a state that dispersion binds, as it does a large adsorbed molecule, far too high. The methods' agreement is therefore also counted without it."], "members": [{"member": "the crystal's own", "note": "Its own record lists a doubt. ", "r²SCAN+rVV10": 0.5, "HSE06-D3(BJ)": 0.59, "rev-vdW-DF2": 0.85, "RPBE": 0.96}, {"member": "with its top layer of As", "note": "Its own record lists a doubt. ", "r²SCAN+rVV10": 0.53, "HSE06-D3(BJ)": 0.51, "rev-vdW-DF2": 0.67, "RPBE": 0.66}, {"member": "with its top layer of Ge", "note": "Its own record lists a doubt. The program warned of one of its states in HSE06-D3(BJ).", "r²SCAN+rVV10": 0.66, "HSE06-D3(BJ)": 0.8, "rev-vdW-DF2": 0.58, "RPBE": 0.59}, {"member": "with its top layer of Sb", "note": "Its own record lists a doubt. The program warned of one of its states in HSE06-D3(BJ), rev-vdW-DF2 and RPBE.", "r²SCAN+rVV10": 0.58, "HSE06-D3(BJ)": 0.73, "rev-vdW-DF2": 0.85, "RPBE": 0.75}], "agreement": {"margin": 0.03, "all methods but RPBE": {"on_each_member's_sign": {"agree": 4, "disagree": 0}, "on_each_pair's_order": {"agree": 1, "disagree": 3, "too_close_to_tell": 2}}, "all methods": {"on_each_member's_sign": {"agree": 4, "disagree": 0}, "on_each_pair's_order": {"agree": 1, "disagree": 4, "too_close_to_tell": 1}}, "HSE06-D3(BJ) against r²SCAN+rVV10": {"on_each_member's_sign": {"agree": 4, "disagree": 0}, "on_each_pair's_order": {"agree": 5, "disagree": 0, "too_close_to_tell": 1}, "mean_difference": 0.09, "mean_absolute_difference_as_percent_of_the_mean_size": 17.6, "mean_absolute_difference_in_changes_between_members_as_percent_of_their_mean_size": 105.7}, "rev-vdW-DF2 against r²SCAN+rVV10": {"on_each_member's_sign": {"agree": 4, "disagree": 0}, "on_each_pair's_order": {"agree": 1, "disagree": 3, "too_close_to_tell": 2}, "mean_difference": 0.17, "mean_absolute_difference_as_percent_of_the_mean_size": 37.0, "mean_absolute_difference_in_changes_between_members_as_percent_of_their_mean_size": 267.9}, "RPBE against r²SCAN+rVV10": {"on_each_member's_sign": {"agree": 4, "disagree": 0}, "on_each_pair's_order": {"agree": 1, "disagree": 4, "too_close_to_tell": 1}, "mean_difference": 0.172, "mean_absolute_difference_as_percent_of_the_mean_size": 36.6, "mean_absolute_difference_in_changes_between_members_as_percent_of_their_mean_size": 307.5}}}]}